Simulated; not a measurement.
{"formula": "Ga2O3", "space_group": "C2/m", "property": "point defect", "of": {"defect": "Ge on Ga's site", "site": ["Ga", "4i", 0.0905, 0, 0.2948]}, "method": {"name": "HSE06 supercell at one k-point, with the atoms relaxed from where r²SCAN left them after a search in PBEsol, and corrected for its size, with r²SCAN's changes of energy in a larger supercell of 160 atoms", "program": "VASP 6.6.1, with our DFT code for the band gap and the permittivities, and pydefect 0.10.1 for the correction", "known_error": "Twenty donors' levels were 0.13 eV from measured ones on average, but the eight deeper than 0.1 eV were 0.3 off and the worst 1.2; those tests had no larger supercell and no relaxation in the hybrid. This method failed a later check on impurities of many sorts, though it would have passed without the cases in Ge. It missed 11 of 52 measured levels, and we allowed at most a fifth. With each missed one put at a band edge, it was off by 17% of the gap on average, and a guess of mid-gap by 24%. That leaves out 54 more, which it hadn't settled or hadn't been run for. Of the 33 in hosts other than Ge it missed 2, and was off by 9%, against that guess's 24%."}, "notes": ["A DX centre isn't ruled out, since the search has missed that deep state of charge −1 in other such donors. Only the nearest neighbours are listed, so longer bonds may be left out. An element's sites are numbered in the order in which the structure lists them.", "The remaining notes are on the crystal's structure and ground state.", "The gap in r²SCAN is typically 20 to 30% too narrow, by our tests."], "caution": "Some of these results are doubtful; see the notes after them.", "structure": {"cell": {"a": 12.255, "b": 3.039, "c": 5.808, "beta": 103.81}, "sites": [["Ga", "4i", 0.0905, 0, 0.2948], ["Ga", "4i", 0.3413, 0, 0.1855], ["O", "4i", 0.1642, 0, 0.6092], ["O", "4i", 0.1733, 0, 0.0635], ["O", "4i", 0.4963, 0, 0.7562]], "relaxed_in": "r²SCAN", "starting_structure": "a measured one from the Crystallography Open Database"}, "values": {"host_band_gap_eV": 4.21, "stable_charges": [1, 0], "further_charges_may_be_stable": true, "transition_levels": [{"charges": "+1/0", "above_valence_band_eV": 4.18, "below_conduction_band_eV": 0.03, "kind": "shallow donor"}]}, "measured": ["Measured on Ga2O3 (β, C2/m): defect level below the conduction band 17.5 meV, or 0.0175 eV (for Ge, donor).", "Measured on Ga2O3 (β, C2/m): defect level below the conduction band 30 meV (for Ge, donor, low donor concentration limit, approximate, temperature-dependent Hall effect).", "Measured on Ga2O3 (β, C2/m): defect level below the conduction band 30 meV (for Ge, donor, Ga site, temperature-dependent Hall effect).", "Measured on Ga2O3 (β, C2/m): defect level below the conduction band 30 meV, or 0.03 eV (for Ge, donor, low donor concentration limit, approximate, temperature-dependent Hall effect)."], "ground_state": {"method": "r²SCAN", "program": "our DFT code", "energy_above_hull_meV_per_atom": 0, "magnetic_order": "none"}, "notes_on_the_results": {"notes": ["Charges from +1 to −1 were calculated, in a supercell of 80 atoms whose images lie 9.5 Å apart. There, at one mean-value k-point, away from Γ, VASP relaxed 24 defect structures with PBEsol, and then, with r²SCAN, the best at each charge that the defect held. A relaxation stops, often at its first step in the second functional, once it is predicted to gain under 4 meV more in the first or 8 meV in the second, and that gain is counted. One that runs out of steps may have up to 50 meV left. The size correction (after Kumagai and Oba) uses a static permittivity of 10.0 to 12.4 by axis. Each of two sites of Ga had its own search through the charges. The numbers here are for the site Ga1, on which the defect costs least in r²SCAN, to within 0.05 eV, at a charge of +1.", "VASP then relaxed the perfect cell and two of the defect's structures in HSE06, on the same lattice. The perfect cell's atoms moved by up to 0.01 Å, which gained 0.03 eV, and the defect's structures were given the same moves beforehand. The valence-band top is the perfect cell's highest level, moved by r²SCAN's step from its k-point to the true top. The gap of 4.21 eV is HSE06's by our DFT code on r²SCAN's structure, plus the 0.03 eV by which relaxing widened it at the cell's k-point.", "With r²SCAN, VASP also relaxed the states that are stable or nearly so in a larger supercell, of 160 atoms whose images lie 12.2 Å apart, and corrected them likewise. That changed their energies by −0.01 eV at +1. HSE06 wasn't run in that cell, and its energies at those charges are given the same changes.", "As the Fermi level rises through the gap, the defect's charge goes from +1 to 0. (+1/0) is shallow: no deeper state of its electron was found, and a hydrogen-like model with a calculated band mass of 0.26 free-electron masses binds it by roughly 0.03 eV. No negative state was found to be stable in the gap.", "Counting from the valence-band top, the study from r²SCAN's energies, in HSE06's gap of 4.18 eV on r²SCAN's structure, has (+1/0) shallow, about 0.03 eV from the conduction-band bottom by a hydrogen-like model.", "At a charge of +1, it has 4 O at 1.78 Å, where Ga had 4 O at 1.83 to 1.86 Å.", "In HSE06 some of the charge is in a band at a charge of 0, so that state is left out.", "The defect's own relaxation in HSE06 gained 0.02 eV at +1.", "The levels on the other site are only for information, and are from r²SCAN's energies in the first supercell, counted from HSE06's valence-band top. On Ga2 it costs 0.04 eV more in mid-gap, and has (+1/0) shallow, about 0.03 eV from the conduction-band bottom by a hydrogen-like model.", "These further numbers aren't settled. A state at a charge of 0 isn't counted, since some of the charge is in a band. If it is counted, then by HSE06's own states, at +1 and 0, (+1/0) lies 0.46 eV inside the conduction band. The energy of so spread an electron depends on the cell. At its one k-point, the perfect crystal's lowest empty level lies 0.88 eV above the conduction-band bottom, and the electron gains up to 0.16 eV by exchange with itself.", "A shallow level's depth isn't the hybrid's own, since the model takes its mass and permittivity from the study in r²SCAN. HSE06 often makes so wide a gap too narrow, by a few tenths of an eV or, in the widest, by over 2 eV, so levels may lie further from one edge or both than is given, and one just inside the true gap may be missed."]}, "run_times": {"this_property": ["Our DFT code, r²SCAN single point (10 atoms, 96 k-points): 14 s on 4 vCPUs (Intel Xeon).", "Our DFT code, HSE06 single point with band energies (10 atoms, 72 k-points, bands at 5 k-points): 32 s on 16 vCPUs (Intel Xeon).", "Our DFT code, r²SCAN single point with band energies (10 atoms, 200 k-points, bands at 4 k-points): 5 s on 4 vCPUs (Intel Xeon).", "Our DFT code, r²SCAN DFPT Γ-point phonons, permittivity and Born charges with their ground state (10 atoms, 96 k-points, 96-point k-mesh for the density and further k-points of its own for the field's response): 20 s on 16 vCPUs (Intel Xeon).", "pydefect, finite-size charge corrections, 30 runs: 2 to 3 s each on 4 vCPUs (AMD EPYC), summing to 79 s.", "Its runs, timed or not, include those on the perfect crystal, and the semilocal search for the defect's structures."]}}